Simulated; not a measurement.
{"formula": "Ba2CeWO6", "space_group": "P-1", "property": "relaxed structure and formation energy", "method": {"name": "r²SCAN+U (U = 1 eV on Ce and 3 eV on W)", "program": "dft", "known_error": "On oxides and halides of Ce and uranium in our tests, it missed measured formation enthalpies by 0.04 eV per atom on average."}, "notes": ["The values with spin–orbit coupling rest on a further run, with no atom moved and the spins started along c. All the others leave it out.", "The hull is built from a list of measured and predicted phases of these elements, in the same method. Most of those were relaxed by a learned potential and then loosely by DFT, which in a few left the potential's cell as it was.", "The energies of the metals with a U, and of O₂, F₂ and Cl₂, each have a shift that is fitted to measured formation enthalpies.", "A label such as O1 counts that element's sites, in the structure's order.", "The formation energy is relative to bcc Ba, Ce's fitted energy, W's fitted energy and O₂'s fitted energy.", "Its gap is called direct or indirect in the zone of the magnetic cell, which is twice as large as the crystal's primitive cell and folds its bands.", "The formation energy isn't corrected for spin–orbit coupling.", "The gap in r²SCAN+U may be too narrow, but a U on Mo or W can also open a gap in a crystal that is really a metal.", "The magnetic orders were compared without spin–orbit coupling, which is strong on W, and can change which is lowest.", "r²SCAN+U can choose the wrong magnetic order, or give one to a crystal that really has none."], "caution": "Some of these results are doubtful; see the notes after them.", "values": {"formation_energy_eV_per_atom": -3.082, "energy_above_hull_meV_per_atom": 21, "band_gap_eV": 0.44, "gap_is_direct": true, "least_direct_gap_eV": 0.44, "density_g_per_cm3": 7.28, "volume_Å3_per_atom": 15.84, "magnetic_order": "antiferromagnetic", "kind_of_order_is_decided_in_this_method": true, "net_moment_μB_per_formula_unit": 0.0, "band_gap_with_spin_orbit_eV": 0.38, "dimensions_of_bonding": 3, "is_polar": false, "nearest_neighbours_Å": {"W–O": 1.92, "Ce–O": 2.34, "Ba–O": 2.76}, "neighbours": {"Ba": "11 O at 2.76 to 3.31 Å [1 more O at 3.41 Å]", "Ce": "6 O (4 at 2.34 and 2 at 2.38 Å) [CeO₆ octahedron]", "W": "6 O (2 at 1.92 and 4 at 2.02 Å) [WO₆ octahedron]", "O1": "1 W at 2.02 Å, 1 Ce at 2.34 Å and 4 Ba (2 at 2.78 to 2.79 and 2 at 3.30 to 3.31 Å)", "O2": "1 W at 2.02 Å, 1 Ce at 2.34 Å and 4 Ba at 2.80 to 3.28 Å", "O3": "1 W at 1.92 Å, 1 Ce at 2.38 Å and 3 Ba (1 at 2.76, 1 at 3.01 and 1 at 3.15 Å)"}, "shortest_distances_of_other_pairs_Å": {"Ba–W": 3.69, "Ba–Ce": 3.7}, "lowest_mixture_of_other_formulas": [{"formula": "Ba2WO5", "space_group": "Pnma", "share_of_atoms": 0.565, "formation_energy_eV_per_atom": -2.924, "structure_is_from": "the Materials Project"}, {"formula": "BaCeO3", "space_group": "Pnma", "share_of_atoms": 0.294, "formation_energy_eV_per_atom": -3.486, "structure_is_from": "the Materials Project"}, {"formula": "Ce7O12", "space_group": "R-3", "share_of_atoms": 0.112, "formation_energy_eV_per_atom": -3.819, "structure_is_from": "the Materials Project"}, {"formula": "W", "share_of_atoms": 0.029}], "energy_above_that_mixture_meV_per_atom": 21}, "structure": {"cell": {"a": 6.018, "b": 6.069, "c": 6.091, "alpha": 59.88, "beta": 60, "gamma": 88.98}, "sites": [["Ba", "2i", 0.2452, 0.7405, 0.5077], ["Ce", "1a", 0, 0, 0], ["W", "1e", 0.5, 0.5, 0], ["O", "2i", 0.226, 0.3051, 1.0056], ["O", "2i", 0.2479, 0.3019, 0.4638], ["O", "2i", 0.3389, 0.7828, 0.9515]], "relaxed_in": "r²SCAN+U (U = 1 eV on Ce and 3 eV on W)", "before_relaxation": {"source": "a calculated one from the Alexandria database", "space_group": "P-1", "cell": {"a": 6.062, "b": 6.065, "c": 6.103, "alpha": 60.46, "beta": 60.32, "gamma": 89.95}, "sites": [["Ba", "2i", 0.2492, 0.7474, 0.5005], ["Ce", "1a", 0, 0, 0], ["W", "1e", 0.5, 0.5, 0], ["O", "2i", 0.2277, 0.2976, 0.9992], ["O", "2i", 0.2425, 0.2669, 0.4904], ["O", "2i", 0.3081, 0.7835, 0.9777]]}}, "notes_on_the_results": {"notes": ["One compound that might be among its lowest competing phases, Ce₁₆O₂₇ (from the Materials Project, space group P1, with 86 atoms in its primitive cell), went uncalculated, so the energy above the hull may be too low.", "DFT reaches this structure both by itself and after a learned potential has taken the relaxation's first steps. No distortion of lower symmetry was looked for, except any that an order of spins or orbitals brings, so the crystal may be unstable against one.", "Through its 11 O, Ba shares faces with 4 Ba, 3 Ce and 3 W, edges with 2 Ba, 1 Ce and 1 W, and corners with 10 Ba. Through its 6 O, Ce shares faces with 6 Ba, edges with 2 Ba, and corners with 6 W. Through its 6 O, W shares faces with 6 Ba, edges with 2 Ba, and corners with 6 Ce.", "Another structure of this formula, one built by analogy with a form of Ba₂TbWO₆, in space group R-3, lies 1 meV per atom above the crystal, which counts as a tie, and has nearly the same volume.", "The lowest calculated mixture of competing phases rests on the fitted energy of W, with which that metal's compounds are usually off by 0.1 eV for each of its atoms, and seldom by over 0.3. Alloys and other metal-rich compounds of W are left out in r²SCAN+U, and one of them might lower the mixture.", "Occupations of the f and d shells' natural orbitals, out of 1 for each spin, with U = 1 eV on Ce and 3 eV on W: Ce, majority 0.99, 0.04 × 2, 0.03, 0.02, 0.01 × 2 and minority 0.03 × 3, 0.01 × 3, 0.00; W, majority 0.96, 0.39, 0.36, 0.29 × 2 and minority 0.37, 0.36, 0.26 × 2, 0.22.", "The electrons with a U may settle in several states, and this is the lowest that a search found in this cell. An order of f orbitals can distort a crystal far more here than it really does. The moment on Ce is the spin alone, without the orbital moment, which opposes the spin and is usually larger."]}, "run_times": {"relaxation_and_ground_state": ["The learned potential PET-MAD, first guess at the structure, which DFT may not use (10 atoms): 13 s on 4 vCPUs (AMD EPYC).", "r²SCAN+U single point, 13 runs: from 33 s to 2.1 min (both of those: 10 atoms, 4×4×4 k-mesh, spin-polarised) on 4 vCPUs (Intel Xeon), summing to 15 min.", "r²SCAN+U single point, 13 runs (spin-polarised): from 21 s (20 atoms, 32 k-points, light settings) to 2.8 min (20 atoms, 108 k-points) on 16 vCPUs, summing to 11 min.", "r²SCAN+U search for the lowest filling of the orbitals, 3 runs (spin-polarised, light settings): from 61 s (20 atoms, 8 k-points) to 2.3 min (10 atoms, 3×3×3 k-mesh) on 4 vCPUs (Intel Xeon), summing to 4.8 min.", "r²SCAN+U relaxation, unconverged (10 atoms, 252 k-points, spin-polarised, 30 steps): 19 min on 16 vCPUs (Intel Xeon).", "r²SCAN+U relaxation, 4 runs (spin-polarised): from 94 s (10 atoms, 6×6×6 k-mesh, 2 steps) to 7.4 min (10 atoms, 4×4×4 k-mesh, 15 steps) on 16 vCPUs, summing to 17 min.", "r²SCAN+U relaxation, with its SCF unconverged (10 atoms, 4×4×4 k-mesh, spin-polarised, 6 steps): 2.9 min on 16 vCPUs (Intel Xeon).", "r²SCAN+U single point with band energies, 3 runs (20 atoms, spin-polarised): from 39 s (36 k-points, bands at 13 k-points) to 2.2 min (108 k-points, bands at 215 k-points) on 16 vCPUs (Intel Xeon), summing to 4.4 min.", "r²SCAN+U+SOC single point with band energies (20 atoms, 36 k-points, bands at 13 k-points): 4.9 min on 16 vCPUs (Intel Xeon).", "Together these used 17 vCPU-hours."]}}